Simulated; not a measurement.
{"formula": "ScIr2Al2", "space_group": "P4/mbm", "property": "magnetic ground state among collinear orders", "method": {"name": "r²SCAN", "program": "dft", "known_error": "On metals with no moment on V to Ni or in an f shell in our tests, it told rightly whether a magnet has a net moment or is an antiferromagnet in 4 of 7, gave moments to 7 of 18 that have no magnetic order, and made weak magnets' moments several times too large. Its competing phases and elements may have used any of our builds. Put on one zero, their energies agreed within 0.13 meV per atom in nine of ten, but about one magnetic run in fifty ended in another state."}, "notes": ["The moments are spins alone, and a site's is that within a sphere whose radius is about 0.4 of its atom's shortest bond.", "The values with spin–orbit coupling rest on a further run, with no atom moved and the spins started along c. All the others leave it out.", "The polarisation is averaged over about 0.1 eV."], "caution": "Some of these results are doubtful; see the notes after them.", "values": {"magnetic_order": "ferromagnetic", "kind_of_order_is_decided_in_this_method": false, "net_moment_μB_per_formula_unit": 0.29, "magnetisation_T": 0.044, "site_moments_μB": {"Sc": 0.22}, "spin_polarisation_at_fermi_level_percent": 16, "with_spin_orbit": {"sizes_of_spin_moments_μB": {"Sc": 0.22}, "net_spin_moment_μB_per_formula_unit": 0.3}, "without_it_on_the_same_k_points": {"sizes_of_spin_moments_μB": {"Sc": 0.23}, "net_spin_moment_μB_per_formula_unit": 0.3}, "list_of_orders": [{"order": "parallel spins", "energy_meV_per_magnetic_atom": 0}, {"order": "spins opposed in half of the Sc–Sc pairs at 5.20 Å and half at 7.35 Å", "energy_meV_per_magnetic_atom": 0.2}, {"order": "spins opposed in half of the Sc–Sc pairs at 5.20 Å and all at 7.35 Å", "energy_meV_per_magnetic_atom": 0.9}, {"order": "spins opposed in all of the Sc–Sc pairs at 5.20 Å and none at 7.35 Å", "energy_meV_per_magnetic_atom": 1.0}]}, "structure": {"cell": {"a": 7.351, "c": 2.831}, "sites": [["Sc", "2a", 0, 0, 0], ["Ir", "4h", 0.1709, 0.6709, 0.5], ["Al", "4g", 0.3741, 0.8741, 0]], "relaxed_in": "r²SCAN", "starting_structure": "a calculated one from the Alexandria database"}, "ground_state": {"method": "r²SCAN", "program": "dft", "energy_above_hull_meV_per_atom": 113}, "notes_on_the_results": {"notes": ["By their coarse meshes of k-points, the list's energies can be several meV off.", "The magnetic order is undecided, since the lowest states are too close to rank with confidence. The values are for one of them. DFT often gives a metal weak moments that the real one lacks, so this one's may not be real.", "This is the lowest state found from ten collinear starts. The list's distances and energies, per Sc, are from rougher runs with fewer k-points, on the structure relaxed from parallel spins. With the full k-points, and relaxed only where that promised a gain, the best other state lies 0.6 meV per Sc higher. The list leaves out the state without moments, which lies at +17.8."]}}